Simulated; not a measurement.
{"property": "capture of carriers at a defect's level", "host": "zinc-blende ZnTe", "formula": "ZnTe", "space_group": "F-43m", "defect": "a vacancy of Zn", "symbol": "v_Zn", "level": "(-1/-2)", "series": ["Capture at the levels of v_Zn in zinc-blende ZnTe", "Capture at the (-1/-2) level of v_Zn in zinc-blende ZnTe, alone and with a neighbouring defect", "Capture at the (-1/-2) level of defects on a site of Zn in zinc-blende ZnTe", "Capture at the (-1/-2) level of a vacancy on a cation's site, in several hosts"], "method": "Every value is calculated by DFT, and not measured, in our plane-wave PAW DFT code. Each is under its method's name: the screened hybrid HSE06; DD-r²SCAN, which is r²SCAN with a share of 1/ε∞ = 0.127 of unscreened exact exchange; the middle-range hybrid HISS; or plain r²SCAN, whose gap is too narrow. The cell has 216 sites, on r²SCAN's lattice, with one mean-value k-point and smooth cutoffs centred on 330 eV (HSE06 and HISS) and 540 eV (DD-r²SCAN and r²SCAN). The defect's runs and the band edges take large frozen cores for Te. Each charge's start came from a search of many sites, shapes and spins in r²SCAN and HSE06, on an earlier build. HSE06 relaxed those starts. To find two states that a downhill path joins, one charge's structure is then given the other charge and relaxed. Each method relaxed both states at those spins, and followed each along the line through the minima, with closed shells kept unpolarised. Lower electronic states were searched for at both minima's structures, and not at the other points. The points take a looser SCF tolerance than the default, which moved a test's energy by under 0.2 meV. Where the carrier leaves its orbital on the defect, the difference of the two curves is extended as a straight line. Levels have Kumagai and Oba's correction (Phys. Rev. B 89, 195205), and count from that method's own band edges. The ions beyond the cell are added, as a second vibration that a point charge displaces, to the relaxation energies, Huang–Rhys factors, light, barriers and cross-sections. Cross-sections follow Alkauskas, Yan and Van de Walle (Phys. Rev. B 90, 075202), on each method's anharmonic curves. All take HSE06's electron–phonon coupling with the bands within 26 meV of the edge, uncorrected for the cell's charge, and a point charge's Sommerfeld factor at HSE06's harmonic mean mass. That analysis is by our own code. There is no spin–orbit coupling, dispersion term, vibrational entropy or narrowing of the gap by vibrations.", "lab_check": {"result": "This kind missed most of the marks that were set before it was compared with measurements. Only its levels passed. The figures are HSE06's, mostly for Si, Ge and GaN, and no gate oxide or silicon nitride was checked.", "levels": "Passed in HSE06 and DD-r²SCAN, and missed in the other two. 55 of 57 were found, and missed by 0.13 eV on average (10% of the gap), and by up to 0.67. DD-r²SCAN's missed by 0.13, HISS's by 0.18 and r²SCAN's by 0.28. Differences within a host missed by 0.14 eV, which is 90% of their mean size, though those over 0.2 eV had the right sign in 93% of pairs. The only three in oxides (Ga₂O₃ and ZnO) were all about 0.4 eV too shallow (34 to 71% of their depth). HSE06's gaps of GaN and AlN are 8% too narrow, and the other hybrids' 5 to 16% too wide. Oxides' gaps may be further off.", "relaxation_energies": "Missed. 20 were too large by 0.17 eV on average (53% of the measured mean), as an offset and not a factor, and the other hybrids' were larger still. In GaN about 0.07 eV of that comes from how the measured ones are defined. Changes within a host were good to 28%, and those over 0.1 eV had the right sign in 96% of pairs. Ten phonon energies were 37% too low, largely as they leave out the ions beyond the cell.", "light": "Missed. All 16 energies were too low, by 0.45 eV on average (17%; DD-r²SCAN's missed by 12% and HISS's by 11%) and by up to 1.3 in ZnO, though changes over 0.2 eV within a host all had the right sign. Ten widths in GaN were within 11% on average, but their order was unreliable.", "cross_sections": "Missed badly. 30 of 44 got a value. The 16 that release under three times their relaxation energy were off by a median factor of 10, and by up to 10⁵. The other 14 were off by a median factor of about 6,000, and by up to 10¹⁰ or more, nearly all too low, as were all 7 at attractive centres.", "barriers": "Missed. The cross-sections' own had a value for only 11, which missed by 0.02 eV on average, or as much as their size. Of the 16 classical barriers on the curves, 8 were under 0.1 eV, and the rest were 0.12 to 2.3 eV. So a high barrier or a small cross-section here doesn't show that the real capture is slow."}, "known_error": "A random sample, of 69 levels of 25 defects, was repeated in HSE06 in a cell about twice as large, at one k-point. In gaps over 2 eV the levels moved by 0.3% of the gap on average, the relaxation energies by 1.5% of their mean and the barriers by 5% of theirs. In narrower gaps those were 1.3%, 7% and 27%, the last mostly in a few cases. Cross-sections typically moved under twofold, but at worst by over 10⁵ (in Ge). By the later, fuller set of those repeats, about one in nine distances between the minima, and one in seven Huang–Rhys factors, moved by 10% or more. Searching 26 crossings in all coordinates changed their barriers by about 20% of their mean, and lowered 5 by over 0.1 eV. In a small cell, VASP's HSE06 repeated 172 sums of the two relaxation energies to 0.3% of their mean in the wider gaps, and to 0.5% in the narrower. In one more it ended in another electronic state, and was 55% higher. A barrier that rests on an extended curve is rough. Searching 61 defects again, with three times the random moves, found a lower state at 7 of their 183 stable charges (4%).", "definitions": "Q is the mass-weighted distance along the straight line from the higher charge's minimum (x = 0) to the lower's (x = 1). A charge's relaxation energy is its energy at the other's structure above its own minimum. Its phonon energy is from the cell's curvature along Q about that minimum, and its Huang–Rhys factor counts the phonons in its relaxation. A barrier on the curves is the least classical energy at which the two states meet, with the carrier at its band's edge. Tunnelling or a crossing off the line can make a real activation energy far lower, and a repulsive centre's field adds to it. Marcus's is (released − λ)²/4λ, for the mean relaxation energy λ, where the two are within twofold. A capture is inverted if it releases more than the final charge's relaxation energy. Light's energies are vertical ones, between the level and that band's edge. They're given where they lie in the gap and both charges keep the carrier on the defect, and don't show that it glows. A width is at half height, for a Gaussian. It takes one vibration along the line for all those in the cell, and so is narrower than they would give wherever soft and stiff ones both take part. A cross-section is for direct capture by many phonons alone, into one final structure, and is the coefficient over √(3kT/m), with the density-of-states mass. It leaves out capture through excited or hydrogen-like states, other vibrations, Auger capture and light, so a real one can be far larger. The carrier is taken to be in its band, though many oxides trap holes by themselves. A host's atom between the sites, with an empty site beside it, has sometimes just swung aside by about 1 Å, with its bonds whole. A small v is a vacancy.", "notes_with_values_in_HSE06_unless_they_name_another_method": ["Some of these results are doubtful; see the notes after them."], "band_gap_eV": {"HSE06": 2.24, "DD-r²SCAN": 2.49, "HISS": 2.63, "r²SCAN": 1.8}, "level_above_valence_band_eV": {"HSE06": 0.46, "DD-r²SCAN": 0.55, "HISS": 0.56, "r²SCAN": 0.34}, "distance_between_the_minima_u½Å": {"HSE06": 3.03, "DD-r²SCAN": 3.03, "HISS": 4.12, "r²SCAN": 1.67}, "longest_move_of_an_atom_Å": {"HSE06": 0.13, "DD-r²SCAN": 0.13, "HISS": 0.21, "r²SCAN": 0.07}, "part_of_each_relaxation_energy_from_ions_beyond_the_cell_eV": 0.04, "states": [{"charge": -1, "net_spin_μB": 1, "structure_in_HSE06": "A 4-fold site of Zn is empty.", "relaxation_is_a_rough_one_from_an_extended_curve_in": "HSE06, DD-r²SCAN and HISS", "relaxation_energy_eV": {"HSE06": 0.11, "DD-r²SCAN": 0.11, "HISS": 0.18, "r²SCAN": 0.06}, "phonon_energy_meV": {"HSE06": 8, "DD-r²SCAN": 8, "HISS": 9, "r²SCAN": 9}, "Huang_Rhys_factor": {"HSE06": 10.0, "DD-r²SCAN": 10.0, "HISS": 17.0, "r²SCAN": 3.9}}, {"charge": -2, "net_spin_μB": 0, "structure_in_HSE06": "A 4-fold site of Zn is empty.", "relaxation_energy_eV": {"HSE06": 0.15, "DD-r²SCAN": 0.16, "HISS": 0.27, "r²SCAN": 0.07}, "phonon_energy_meV": {"HSE06": 10, "DD-r²SCAN": 11, "HISS": 11, "r²SCAN": 11}, "Huang_Rhys_factor": {"HSE06": 13.0, "DD-r²SCAN": 13.0, "HISS": 23.0, "r²SCAN": 5.0}}], "electron_capture": {"reaction": "v_Zn(-1) + e⁻ → v_Zn(-2)", "centre": "repulsive", "energy_released_eV": {"HSE06": 1.79, "DD-r²SCAN": 1.94, "HISS": 2.08, "r²SCAN": 1.46}, "barrier_rests_on_an_extended_curve_in": "HSE06, DD-r²SCAN, HISS and r²SCAN", "barrier_on_the_curves_eV": {"HSE06": "over 2.5", "DD-r²SCAN": "over 2.5", "HISS": "over 2.5", "r²SCAN": "over 2.5"}, "Marcus's_barrier_eV": {"HSE06": "over 2.5", "DD-r²SCAN": "over 2.5", "HISS": "over 2.5", "r²SCAN": "over 2.5"}, "emitted_light_eV": {"HSE06": 1.63, "DD-r²SCAN": 1.78, "HISS": 1.81, "r²SCAN": 1.38}, "its_width_at_0_K_eV": {"HSE06": 0.12, "DD-r²SCAN": 0.12, "HISS": 0.14, "r²SCAN": 0.09}, "absorbed_light_that_frees_the_carrier_eV": {"r²SCAN": 1.52}, "doubts_on_the_cross_section": "In HSE06 the capture releases over three times its relaxation energy, where one vibration gives far too little, and other routes usually take over.", "direct_multiphonon_cross_section_at_300_K_cm²": {"HSE06": "under 1e-24", "DD-r²SCAN": "under 1e-24", "HISS": "under 1e-24", "r²SCAN": "under 1e-24"}, "in_HSE06": {"coupling_eV_per_u½Å": 0.0014, "coupling_taken_at": "v_Zn(-1)", "Sommerfeld_factor_at_300_K": 0.083}}, "hole_capture": {"reaction": "v_Zn(-2) + h⁺ → v_Zn(-1)", "centre": "attractive", "energy_released_eV": {"HSE06": 0.46, "DD-r²SCAN": 0.55, "HISS": 0.56, "r²SCAN": 0.34}, "barrier_rests_on_an_extended_curve_in": "HSE06, DD-r²SCAN, HISS and r²SCAN", "Marcus's_barrier_eV": {"HSE06": 0.2, "DD-r²SCAN": 0.32, "HISS": 0.12, "r²SCAN": 0.29}, "emitted_light_eV": {"r²SCAN": 0.29}, "its_width_at_0_K_eV": {"r²SCAN": 0.08}, "absorbed_light_that_frees_the_carrier_eV": {"HSE06": 0.61, "DD-r²SCAN": 0.71, "HISS": 0.82, "r²SCAN": 0.42}, "doubts_on_the_cross_section": "In HSE06 the capture releases over three times its relaxation energy, where one vibration gives far too little, and other routes usually take over. An attractive centre often captures much faster through its hydrogen-like states.", "direct_multiphonon_cross_section_at_300_K_cm²": {"HSE06": 1.8e-16, "DD-r²SCAN": 9.1e-19, "HISS": 1.2e-15, "r²SCAN": 3.8e-17}, "its_range_among_the_hybrids_in_decades": 3.1, "in_HSE06": {"coupling_eV_per_u½Å": 0.021, "coupling_taken_at": "v_Zn(-1)", "Sommerfeld_factor_at_300_K": 15.0, "coefficient_at_300_K_cm³_per_s": 2.5e-09, "cross_section_cm²": {"150 K": 3.1e-18, "450 K": 1.7e-15}, "its_activation_energy_near_300_K_eV": 0.16}}, "agreement_between_methods": {"the_level_lies": {"in the gap's lower half": "HSE06, DD-r²SCAN, HISS and r²SCAN"}, "the_lower_barrier_on_the_curves_is": {"the hole's": "HSE06, DD-r²SCAN, HISS and r²SCAN"}, "the_electron's_capture_is": {"inverted": "HSE06, DD-r²SCAN, HISS and r²SCAN"}, "the_hole's_capture_is": {"inverted": "HSE06, DD-r²SCAN, HISS and r²SCAN"}, "range_of_λ_among_the_hybrids_as_percent_of_its_mean": 55}, "atoms_in_HSE06": {"orbital_that_takes_the_carrier": "By Löwdin's projections at x = 0.5 and one k-point, which can make like atoms differ, it has 31% on Te4 (mostly p), 7% on Te2 (mostly p) and 7% on Te3 (mostly p), and 18% on the half of the atoms that is furthest from the defect.", "bonds_and_near_distances_that_change_most_Å_from_-1_to_-2": ["Zn1–Te4 2.648 → 2.587", "Zn2–Te4 2.648 → 2.587", "Te4–Te1 4.057 → 3.999", "Zn3–Te4 2.637 → 2.587", "Zn1–Te6 2.643 → 2.682", "Te7–Zn2 2.644 → 2.683", "Zn1–Te5 2.644 → 2.681", "Te3–Te4 4.037 → 4.008", "Te2–Te4 4.035 → 4.009"], "shortest_distances_between_a_vacancy's_neighbours_Å": ["Te–Te 4.00 → 4.00 (4.32 in the perfect crystal)", "Te–Te 4.00 → 4.00 (4.32 in the perfect crystal)", "Te–Te 4.02 → 4.01 (4.32 in the perfect crystal)", "Te–Te 4.03 → 4.01 (4.32 in the perfect crystal)", "Te–Te 4.04 → 4.01 (4.32 in the perfect crystal)", "Te–Te 4.06 → 4.00 (4.32 in the perfect crystal)"], "columns": "atom | place at x = 0, in Å from the defect's middle | move to x = 1, in Å | moments at x = 0 and 1, in μB | Bader charges likewise", "nearest_atoms": ["Te1 | -1.43 1.39 -1.39 | 0.02 0.02 -0.02 | 0.03 0.00 | -0.59 -0.59", "Te2 | 1.38 1.39 1.45 | 0.03 0.03 -0.04 | 0.07 0.00 | -0.58 -0.59", "Te3 | 1.38 -1.45 -1.39 | 0.03 0.04 -0.03 | 0.07 0.00 | -0.58 -0.59", "Te4 | -1.46 -1.48 1.48 | 0.04 0.06 -0.06 | 0.39 0.00 | -0.44 -0.59", "Zn1 | -3.00 -3.01 -0.04 | 0.01 0.02 0.12 | 0.01 0.00 | 0.63 0.63", "Zn2 | -3.00 0.04 3.01 | 0.01 -0.12 -0.02 | 0.01 0.00 | 0.63 0.63", "Zn3 | 0.02 -3.02 3.02 | -0.11 0.03 -0.03 | 0.01 0.00 | 0.63 0.63", "Te5 | -4.57 -1.51 -1.55 | 0.01 -0.02 0.03 | 0.00 0.00 | -0.65 -0.65", "Te6 | -1.51 -4.58 -1.55 | -0.01 0.03 0.03 | 0.00 0.00 | -0.64 -0.65", "Te7 | -1.51 1.55 4.58 | -0.01 -0.03 -0.03 | 0.00 0.00 | -0.64 -0.65"]}, "curves_in_HSE06": {"columns": "x | Q in u½Å | the cell's energy in eV above its own minimum, of v_Zn(-1) | of v_Zn(-2). Brackets mark a point that the curve leaves out, as one charge's electrons are changing their state there or before it, and a dash one that wasn't obtained.", "points": ["-5.27 | -15.98 | 2.581 | (4.095)", "-3.87 | -11.73 | 1.394 | 2.608", "-2.59 | -7.87 | 0.613 | 1.479", "-1.37 | -4.16 | 0.162 | 0.660", "0.00 | 0.00 | 0.000 | 0.119", "0.25 | 0.76 | 0.005 | 0.067", "0.50 | 1.52 | 0.019 | 0.029", "0.75 | 2.27 | 0.041 | 0.007", "1.00 | 3.03 | (0.070) | 0.000", "2.08 | 6.30 | (0.237) | 0.138", "3.25 | 9.87 | – | 0.592", "4.50 | 13.65 | – | 1.387", "5.85 | 17.75 | – | 2.590"]}, "host_crystal": {"primitive_cell_Å": ["3.0570 -3.0570 0.0000", "-3.0570 0.0000 -3.0570", "3.0570 3.0570 0.0000"], "supercell_matrix": [[-3, -6, -3], [-3, 0, 3], [-3, 0, -3]], "nearest_image_Å": 18.3, "means_over_directions_in_r²SCAN": {"optical_permittivity": 7.84, "static_permittivity": 10.5, "mean_longitudinal_optical_phonon_meV": 25}, "masses_of_one_band_and_valley_in_HSE06": {"electron": {"density_of_states": 0.12, "harmonic_mean": 0.12}, "hole": {"density_of_states": 0.73, "harmonic_mean": 0.23}}}, "notes_on_the_results": {"notes_with_values_in_HSE06_unless_they_name_another_method": ["In r²SCAN part of the carrier's orbital lies far from the defect's middle, so its values may depend on the cell's size."]}, "run_times": ["HSE06 relaxation and search for lower electronic states in our DFT code, 3 runs (215 atoms): 29 to 44 s each on one H100.", "HSE06 in our DFT code: both charges' relaxations, the points of both curves, and the searches for lower electronic states (215 atoms): 353 s on one H100.", "HSE06 relaxation of the perfect supercell, and band edges in the primitive cell, in our DFT code (216 atoms): 14 s on one H100.", "HSE06 electron–phonon couplings with the band edges in our DFT code (215 atoms): 313 s on one H100.", "DD-r²SCAN in our DFT code: both charges' relaxations, the points of both curves, and the searches for lower electronic states (215 atoms): 822 s on one H100.", "DD-r²SCAN relaxation of the perfect supercell, and band edges in the primitive cell, in our DFT code (216 atoms): 34 s on one H100.", "HISS in our DFT code: both charges' relaxations, the points of both curves, and the searches for lower electronic states (215 atoms): 393 s on one H100.", "HISS relaxation of the perfect supercell, and band edges in the primitive cell, in our DFT code (216 atoms): 26 s on one H100.", "r²SCAN in our DFT code: both charges' relaxations, the points of both curves, and the searches for lower electronic states (215 atoms): 3,744 s on 32 vCPUs (AMD EPYC 9755).", "r²SCAN relaxation of the perfect supercell, and band edges in the primitive cell, in our DFT code (216 atoms): 102 s on 32 vCPUs (AMD EPYC 9755)."]}